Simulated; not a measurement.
{"formula": "Rb3NpSe4", "space_group": "P2/c", "property": "effective masses", "method": {"name": "r²SCAN+rVV10 without spin–orbit coupling or phonons, as the bare bands' conductivity masses, averaged over each edge's carriers at 300 K", "program": "The DFT code and BoltzTraP2 26.3.1"}, "notes": ["A carrier's mass is the harmonic mean over directions.", "The distance to the next band is the least at one k-point, among the states within 0.1 eV of the edge.", "The moments are held in their order, which a real crystal may have lost at 300 K. Another order, even of nearly the same energy, can halve or double a heavy mass.", "Values are capped at 50 mₑ. A heavier mass is only rough, and the interpolation's noise can make it far too light.", "In reality an actinide's 5f bands are much changed by spin–orbit coupling and by correlation, which are left out, so the figures for any edge that is made of them are only a rough guide.", "The remaining notes are on the crystal's structure and ground state.", "A partly filled 5f shell has several states in r²SCAN, and a calculation can end in one that is up to 0.1 eV per atom above the lowest, with another gap and another ranking of the magnetic orders.", "The ground state's moments on neptunium are the spins alone, without the orbital moments that spin–orbit coupling brings. The real moments on neptunium, and their order, may be quite different, or they may vanish.", "r²SCAN puts the filled 5f levels of neptunium too high and the empty ones too low, so the real gap may be much wider than r²SCAN's.", "r²SCAN+rVV10 can choose the wrong magnetic order, or give one to a crystal that really has none."], "caution": "Some of these results are doubtful; see the notes after them.", "structure": {"cell": {"a": 8.353, "b": 9.355, "c": 7.5, "beta": 109.37}, "sites": [["Rb", "2e", 0, 0.1079, 0.25], ["Rb", "2e", 0, 0.6098, 0.25], ["Rb", "2f", 0.5, 0.3895, 0.25], ["Np", "2f", 0.5, 0.8843, 0.25], ["Se", "4g", 0.283, 0.3168, 0.5479], ["Se", "4g", 0.3144, 0.1007, 1.0012]], "relaxed_in": "r²SCAN+rVV10", "starting_structure": "a calculated one from the Alexandria database"}, "values": {"electron_mass_mₑ": 4.7, "electron_masses_by_direction_mₑ": {"at 2° from c": 1.8, "along b": 24, "at 2° from the normal to the bc plane": 35}, "electron_density_of_states_mass_mₑ": 4.3, "effective_density_of_conduction_states_at_300_K_per_cm3": 2.2e+20, "distance_to_the_next_conduction_band_of_its_spin_eV": 0.07, "hole_mass_mₑ": 5.2, "hole_masses_by_direction_mₑ": {"along c": 1.8, "normal to the bc plane": "over 50", "along b": "over 50"}, "hole_density_of_states_mass_mₑ": 8.6, "effective_density_of_valence_states_at_300_K_per_cm3": 6.4e+20, "distance_to_the_next_valence_band_of_its_spin_eV": 0.02}, "ground_state": {"method": "r²SCAN+rVV10", "program": "dft", "energy_above_hull_meV_per_atom": 57, "magnetic_order": "antiferromagnetic"}, "notes_on_the_results": {"notes": ["Holes: 1.76 mₑ along c, over 280 normal to the bc plane and over 280 along b, with a harmonic mean of 5.23. Their density-of-states mass, with all bands and valleys, is 8.64 mₑ. At the edge's own wavevector, the next band of its spin lies 0.17 eV lower. Among the states within 0.1 eV of the edge, that vertical distance falls to about 0.02 eV.", "The magnetic cell is twice as large as the crystal's primitive cell. That folds the bands, so the next band can be the same one, brought from another wavevector.", "A check of the slopes at some points suggests that the interpolation makes the holes about 9% too heavy."], "on_the_method": {"known_error": "We have no test on magnets or on bands as narrow as its electrons' and holes', whose masses depend strongly on the functional, and whose real carriers often hop as small polarons."}}, "run_times": {"this_property": ["r²SCAN+rVV10 single point with band energies, 6 runs (32 atoms, 36 k-points, spin-polarised): from 2.8 min (bands at 1 k-point) to 28 min (bands at 320 k-points) on 16 vCPUs (Intel Xeon), summing to 75 min.", "BoltzTraP2, band interpolation and Boltzmann transport (32 atoms, 28 bands, 208 irreducible k-points): 5 s on 4 vCPUs (Intel Xeon).", "Together these used 20 vCPU-hours."]}}